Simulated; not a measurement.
{"formula": "LaSi3N5", "space_group": "P2_12_12_1", "property": "band gap", "method": {"name": "HSE06, without phonons or spin–orbit coupling, but for the values that name the coupling", "program": "dft"}, "notes": ["HSE06's band edges were sought on its k-mesh, at points where the ground state's bands lie at or near their edges, and where its own levels pointed to a narrower gap. So a place that symmetry doesn't fix is usually taken from those bands, and is only rough.", "Coordinates of k are in the reciprocal axes of the conventional cell."], "values": {"band_gap_eV": 4.72, "gap_type": "indirect", "valence_top_at": "Γ", "conduction_bottom_at": "zone-boundary point k = (0, 0.5, 0)", "least_direct_gap_eV": 4.8, "least_direct_gap_at": "near k = (0.24, 0, 0)", "band_gap_with_spin_orbit_eV": 4.72}, "structure": {"cell": {"a": 4.814, "b": 7.849, "c": 11.309}, "sites": [["La", "4a", 0.0033, 0.0592, 0.1686], ["Si", "4a", 0.0092, 0.1624, 0.8404], ["Si", "4a", 0.0195, 0.2936, 0.5834], ["Si", "4a", 0.0184, 0.4675, 0.0414], ["N", "4a", 0.0388, 0.3421, 0.9218], ["N", "4a", 0.1578, 0.2071, 0.7068], ["N", "4a", 0.1674, 0.3896, 0.1667], ["N", "4a", 0.1793, 0.9826, 0.9082], ["N", "4a", 0.1962, 0.6517, 0.9925]], "relaxed_in": "r²SCAN", "starting_structure": "a calculated one from the Materials Project"}, "measured": ["The measured optical gap is 4.5 eV, as the onset of absorption, at an unstated temperature, by diffuse reflectance, taken here to be of the form with space group P2_12_12_1 (quoted by ten Kate et al., Journal of Materials Chemistry C, 2017).", "A measured optical gap includes the effect of vibrations, which usually narrow it, by as much as 1 eV in the widest gaps. The exciton's binding lowers it too, and only some calculations include that. It can lie above a calculated one where the gap is indirect or forbidden, or where it is read from a Tauc plot, which depends on the kind of transition that is assumed."], "ground_state": {"method": "r²SCAN", "program": "dft", "energy_above_hull_meV_per_atom": 0, "band_gap_eV": 3.7, "magnetic_order": "none"}, "notes_on_the_results": {"notes": ["Spin–orbit coupling doesn't change the gap in r²SCAN on this structure, and so is taken not to change HSE06's."], "on_the_method": {"known_error": "In our tests on crystals other than halides to which it gave 4 to 6 eV, HSE06 missed 14 measured band gaps by 0.4 eV on average, nearly always too narrow, and 28 edges of absorption by as much, either way."}}, "run_times": {"this_property": ["HSE06 single point with band energies (36 atoms, 18 k-points, bands at 4 k-points): 3.3 min on 16 vCPUs (Intel Xeon).", "r²SCAN+SOC single point with band energies (36 atoms, 24 k-points, with a search for the band edges): 16 min on 16 vCPUs (AMD EPYC).", "Together these used 5.1 vCPU-hours.", "Of these, the runs added for a study of the band edges with spin–orbit coupling used 4.2 vCPU-hours."]}}